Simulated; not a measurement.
{"series": "Li on C's site in different crystals, at a charge of +1, as a scatterer of heat", "what_changes": "the host, in order of its own conductivity", "about": "These values are gathered from the members' own records, and the series may have further members that aren't given here. A pair of members is compared in the methods that have both. The methods disagree on it if two put it in opposite orders, each by more than any stated margin, and it's otherwise too close to tell if one is within that margin. Signs are counted likewise. A percentage is null where the mean size is within the margin. Agreement between methods doesn't show that they're right.", "quantities": [{"quantity": "the thermal resistivity that 1e20 defects per cm³ add at 300 K, in m K/kW", "methods_and_checks": ["Each value is from VASP's force constants in that method, our T-matrix for one defect, and phono3py's Boltzmann equation, with our own sum over the three lowest branches. HSE06 and PBEsol take part of their force constants from r²SCAN, so the three aren't independent. Scattering by free carriers is left out, and for dopants that give them the measured added resistivity is typically four times r²SCAN's. For other impurities r²SCAN's is typically off by a factor of 1.6, either way. Both missed our pass mark of 1.5. Defects nearly always lower the conductivity, so the tally of signs says little here."], "members": [{"member": "4H-SiC", "note": "It's at 2a (0, 0, 0.1874). In r²SCAN the guest has moved 1.8 Å off the site of the C that it replaces, so it isn't a plain substitution, and is more like an interstitial beside a vacancy.", "r²SCAN": 5.31, "HSE06": 4.91, "PBEsol": 6.0}, {"member": "3C-SiC", "note": "It's rough in r²SCAN, for a reason that its own record gives. In r²SCAN the guest has moved 1.6 Å off the site of the C that it replaces, so it isn't a plain substitution, and is more like an interstitial beside a vacancy.", "r²SCAN": 8.91}, {"member": "diamond", "note": "It's rough in every method, for a reason that its own record gives. In r²SCAN the guest has moved 0.5 Å off the site of the C that it replaces, so it isn't a plain substitution.", "r²SCAN": 1.24, "HSE06": 1.12, "PBEsol": 1.3}], "agreement": {"all methods": {"on_each_member's_sign": {"agree": 2, "disagree": 0}, "on_each_pair's_order": {"agree": 1, "disagree": 0}}, "HSE06 against r²SCAN": {"on_each_member's_sign": {"agree": 2, "disagree": 0}, "on_each_pair's_order": {"agree": 1, "disagree": 0}, "mean_difference": -0.26, "mean_absolute_difference_as_percent_of_the_mean_size": 7.9, "mean_absolute_difference_in_changes_between_members_as_percent_of_their_mean_size": 6.9}, "PBEsol against r²SCAN": {"on_each_member's_sign": {"agree": 2, "disagree": 0}, "on_each_pair's_order": {"agree": 1, "disagree": 0}, "mean_difference": 0.375, "mean_absolute_difference_as_percent_of_the_mean_size": 11.5, "mean_absolute_difference_in_changes_between_members_as_percent_of_their_mean_size": 15.5}}}, {"quantity": "the fall in the conductivity, as a mean over directions, at 300 K with 1e20 defects per cm³, in per cent", "methods_and_checks": ["Each value is from VASP's force constants in that method, our T-matrix for one defect, and phono3py's Boltzmann equation, with our own sum over the three lowest branches. HSE06 and PBEsol take part of their force constants from r²SCAN, so the three aren't independent. Scattering by free carriers is left out, and for dopants that give them the measured added resistivity is typically four times r²SCAN's. For other impurities r²SCAN's is typically off by a factor of 1.6, either way. Both missed our pass mark of 1.5. Defects nearly always lower the conductivity, so the tally of signs says little here."], "members": [{"member": "4H-SiC", "note": "It's at 2a (0, 0, 0.1874). In r²SCAN the guest has moved 1.8 Å off the site of the C that it replaces, so it isn't a plain substitution, and is more like an interstitial beside a vacancy.", "r²SCAN": 68.6, "HSE06": 69.0, "PBEsol": 71.3}, {"member": "3C-SiC", "note": "It's rough in r²SCAN, for a reason that its own record gives. In r²SCAN the guest has moved 1.6 Å off the site of the C that it replaces, so it isn't a plain substitution, and is more like an interstitial beside a vacancy.", "r²SCAN": 81.0}, {"member": "diamond", "note": "It's rough in every method, for a reason that its own record gives. In r²SCAN the guest has moved 0.5 Å off the site of the C that it replaces, so it isn't a plain substitution.", "r²SCAN": 73.7, "HSE06": 73.7, "PBEsol": 74.2}], "agreement": {"margin": 1.0, "all methods": {"on_each_member's_sign": {"agree": 2, "disagree": 0}, "on_each_pair's_order": {"agree": 1, "disagree": 0}}, "HSE06 against r²SCAN": {"on_each_member's_sign": {"agree": 2, "disagree": 0}, "on_each_pair's_order": {"agree": 1, "disagree": 0}, "mean_difference": 0.2, "mean_absolute_difference_as_percent_of_the_mean_size": 0.3, "mean_absolute_difference_in_changes_between_members_as_percent_of_their_mean_size": 7.8}, "PBEsol against r²SCAN": {"on_each_member's_sign": {"agree": 2, "disagree": 0}, "on_each_pair's_order": {"agree": 1, "disagree": 0}, "mean_difference": 1.6, "mean_absolute_difference_as_percent_of_the_mean_size": 2.2, "mean_absolute_difference_in_changes_between_members_as_percent_of_their_mean_size": 43.1}}}, {"quantity": "the guest's mean stiffness against being moved alone, as a change in per cent from that of the atom that it replaces", "methods_and_checks": ["Each value is from VASP's force constants in that method, our T-matrix for one defect, and phono3py's Boltzmann equation, with our own sum over the three lowest branches. HSE06 and PBEsol take part of their force constants from r²SCAN, so the three aren't independent. Scattering by free carriers is left out, and for dopants that give them the measured added resistivity is typically four times r²SCAN's. For other impurities r²SCAN's is typically off by a factor of 1.6, either way. Both missed our pass mark of 1.5."], "members": [{"member": "4H-SiC", "note": "It's at 2a (0, 0, 0.1874). In r²SCAN the guest has moved 1.8 Å off the site of the C that it replaces, so it isn't a plain substitution, and is more like an interstitial beside a vacancy.", "r²SCAN": -52.0, "HSE06": -53.0, "PBEsol": -52.0}, {"member": "3C-SiC", "note": "It's rough in r²SCAN, for a reason that its own record gives. In r²SCAN the guest has moved 1.6 Å off the site of the C that it replaces, so it isn't a plain substitution, and is more like an interstitial beside a vacancy.", "r²SCAN": -59.0}, {"member": "diamond", "note": "It's rough in every method, for a reason that its own record gives. In r²SCAN the guest has moved 0.5 Å off the site of the C that it replaces, so it isn't a plain substitution.", "r²SCAN": -71.0, "HSE06": -71.0, "PBEsol": -69.0}], "agreement": {"margin": 2.0, "all methods": {"on_each_member's_sign": {"agree": 2, "disagree": 0}, "on_each_pair's_order": {"agree": 1, "disagree": 0}}, "HSE06 against r²SCAN": {"on_each_member's_sign": {"agree": 2, "disagree": 0}, "on_each_pair's_order": {"agree": 1, "disagree": 0}, "mean_difference": -0.5, "mean_absolute_difference_as_percent_of_the_mean_size": 0.8, "mean_absolute_difference_in_changes_between_members_as_percent_of_their_mean_size": 5.3}, "PBEsol against r²SCAN": {"on_each_member's_sign": {"agree": 2, "disagree": 0}, "on_each_pair's_order": {"agree": 1, "disagree": 0}, "mean_difference": 1.0, "mean_absolute_difference_as_percent_of_the_mean_size": 1.6, "mean_absolute_difference_in_changes_between_members_as_percent_of_their_mean_size": 10.5}}}]}